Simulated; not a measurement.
{"material": "amorphous SiO₂/largely crystalline HfO₂ with an oxide layer of 75% Y and 25% Sc", "family": "dipole layers between amorphous silica and largely crystalline hafnia", "design": {"dopant": "Y", "codopant": "Sc", "share": 25}, "added_cations_1e14_per_cm2": {"Sc": 1.81, "Y": 5.44}, "method": "Learned potentials made this structure. NEP89 quenched the two films, and PET-MAD relaxed them, and then, with every mass set to 25 u, melted the middle of the stack at 5000 K, held it at 3200 K for 4.5 ps, cooled it to 1400 K in 9 ps and then to 100 K, and relaxed it. r²SCAN at 500 eV (PAW, Γ point, dipole correction) then relaxed it for up to 12 steps, towards 0.12 eV/Å. Atoms tagged 0 stayed where the potentials put them, and those tagged 2 moved as one body. The undoped stacks' and crystalline oxides' values were calculated beforehand in the DFT code, with the same PAW files. A threshold shift is the vacuum step of a blank, which is the same stack with a layer of HfO₂, less this stack's.", "check_against_measurements": "This method missed its check: for six elements, differences between mean shifts were 0.32 V off, where 0.25 was allowed and predicting no change gives 0.44. That supports a large change's direction, and not its size. The other quantities are unchecked. Measured with Sc alone, in other stacks: −0.05 V for a whole film of its oxide, with fixed charge taken out (Adachi et al., ECS Transactions 11(4), 157, 2007). Measured with Y alone, in other stacks: −0.14 V for 0.1 nm of its oxide, and −0.22 V for 0.7 nm (Zheng et al., IEEE Transactions on Electron Devices, 2022).", "limits": "There is no silicon channel, gate metal or fixed charge, and the layer was put at the interface by hand. The potentials have no explicit long-range electrostatics. PET-MAD's energies favour large dipoles more than r²SCAN's do, so it probably exaggerates differences between layers. The slab's free faces can set its gap. The melt's height is fixed by an assumed volume for each oxide, which the added thickness mostly repeats.", "note": "This is one small glass. Its step scatters from glass to glass by 0.6 to 1.2 V, depending on the layer, so only the mean of many is a prediction. A state's shares are as the DFT code divides it among the atoms, and another division would give other shares.", "zero_of_the_shifts": "The blank only adds HfO₂ to HfO₂, which should shift nothing, yet its vacuum step lies 0.26 ± 0.05 V from that of the stack with no layer, for an unknown cause. So the zero of these shifts is unsure by about that much, and those from the blank were mostly more negative than the measured ones.", "threshold_shift_of_all_cells_V": {"mean": -0.371, "standard_error": 0.071, "cells": 128, "mean_from_the_stack_with_no_layer": -0.106}, "r2SCAN": {"vacuum_step_hafnia_less_silica_eV": -0.922, "slab_gap_eV": 4.502, "highest_filled_state_shares": {"O": 0.95, "Si": 0.0, "Hf": 0.04, "Sc": 0.0, "Y": 0.01}, "lowest_empty_state_shares": {"O": 0.4, "Si": 0.0, "Hf": 0.59, "Sc": 0.0, "Y": 0.01}, "threshold_shift_V": -0.907, "largest_force_left_eV_per_angstrom": 0.742, "dopants": {"Sc": {"effective_coordination_number": 5.72, "oxygen_bond_angstrom": 2.124, "share_of_its_oxygens_on_Si": 0.18, "share_of_its_oxygens_on_Hf": 0.91}, "Y": {"effective_coordination_number": 5.02, "oxygen_bond_angstrom": 2.248, "share_of_its_oxygens_on_Si": 0.58, "share_of_its_oxygens_on_Hf": 0.62}}, "Si_O_Si_bridges": 39, "oxygens_on_one_Si": 18, "O_O_bonds": 0}, "structure_from_the_learned_potentials": {"cell_angstrom": [10.5, 10.5, 29.0], "elements": "O O Si O O Si O O O O Si Si O Si O O Si Si Si O Si O O O Si Si O O O O Si Si O O O O Si O O O O O Si O Si Si O Si O O O O Si O O O O O O O O Si O Si Si Si O O Si O O O O O Hf O O O O O O Hf Hf Hf Hf O Hf Hf O O O O O O O Hf O Hf O O O O O O Hf O Hf Hf O O Hf O Hf O O O O O Hf Hf Hf O O Hf O O O Hf O O O Hf Hf O O Hf O O O O Hf Hf O O Sc Y O O O O O Y O O O Y O O Y Y O O Y Sc", "tags": "10011100110111100111001010010100011010000001010000110001011001111111010121122121211112211111222221211221122211222122111111112222111221221211222211111111111111111111", "positions_angstrom": [[9.825, 5.827, 10.409], [4.109, 6.675, 7.37], [1.584, 4.051, 7.893], [6.086, 9.988, 13.101], [7.254, 5.141, 10.997], [0.968, 5.688, 10.596], [2.352, 7.379, 5.617], [8.678, 5.124, 7.51], [2.805, 9.648, 9.88], [8.894, 3.53, 9.631], [1.629, 8.667, 6.337], [10.456, 6.902, 15.134], [1.53, 7.258, 14.626], [1.53, 8.625, 9.586], [5.728, 2.359, 12.493], [1.655, 8.47, 7.964], [7.398, 9.168, 8.426], [2.019, 8.862, 14.467], [7.653, 10.321, 13.314], [1.584, 4.356, 17.811], [3.836, 0.393, 6.195], [2.869, 3.189, 7.425], [0.913, 9.769, 13.784], [0.127, 3.354, 7.729], [2.334, 2.643, 13.644], [7.943, 5.652, 6.146], [7.91, 9.407, 5.326], [0.088, 9.135, 10.175], [6.96, 10.434, 7.506], [1.689, 7.118, 10.264], [5.672, 6.67, 7.79], [6.789, 10.482, 5.885], [5.194, 10.15, 5.645], [4.417, 1.258, 10.392], [2.231, 9.382, 16.017], [5.534, 3.272, 6.551], [9.299, 10.021, 10.705], [0.074, 8.82, 5.849], [6.182, 8.06, 8.485], [6.534, 6.389, 6.458], [7.602, 4.289, 5.274], [2.514, 9.981, 5.943], [3.943, 3.288, 6.196], [1.987, 1.599, 9.472], [9.007, 8.393, 6.052], [6.669, 2.457, 13.837], [3.984, 0.674, 7.8], [2.973, 6.073, 6.364], [8.116, 2.613, 7.177], [3.692, 1.853, 5.441], [9.282, 3.827, 12.127], [1.509, 4.494, 9.513], [9.042, 3.619, 8.025], [3.614, 4.779, 5.542], [7.008, 1.477, 5.241], [5.081, 6.521, 11.144], [8.846, 6.849, 5.499], [1.16, 4.916, 11.993], [0.271, 5.757, 16.233], [8.65, 8.45, 7.65], [5.913, 5.393, 8.758], [3.275, 0.673, 9.328], [9.711, 1.04, 10.65], [8.763, 4.654, 10.839], [4.567, 2.542, 11.395], [5.737, 5.272, 10.392], [8.71, 9.71, 12.231], [4.889, 3.897, 10.582], [7.038, 2.917, 6.011], [7.941, 9.61, 9.859], [1.665, 5.462, 7.115], [3.152, 2.72, 12.216], [0.524, 5.98, 23.753], [4.127, 4.085, 18.132], [2.728, 4.133, 19.564], [8.164, 7.721, 21.744], [5.443, 0.725, 21.939], [6.648, 0.733, 18.335], [8.208, 2.469, 23.698], [1.608, 5.894, 19.891], [0.518, 2.48, 23.758], [2.822, 0.678, 19.608], [2.936, 7.553, 19.51], [10.425, 4.203, 13.76], [0.71, 9.108, 17.362], [0.516, 9.482, 23.759], [6.916, 4.22, 23.326], [8.287, 7.702, 19.601], [9.007, 9.595, 20.132], [1.739, 9.532, 19.088], [4.101, 0.785, 18.011], [9.386, 4.355, 18.143], [8.164, 4.218, 21.74], [8.208, 9.466, 23.704], [5.443, 4.225, 21.936], [1.666, 7.731, 23.33], [0.193, 0.728, 21.942], [8.075, 0.887, 19.739], [2.914, 7.736, 21.743], [4.106, 2.435, 20.125], [7.181, 8.678, 18.237], [8.164, 0.717, 21.746], [5.443, 7.728, 21.938], [9.38, 2.328, 19.808], [6.505, 5.595, 15.155], [0.191, 7.73, 21.943], [4.328, 2.476, 22.225], [6.914, 7.721, 23.329], [6.641, 4.0, 17.971], [6.93, 6.1, 19.536], [1.664, 0.73, 23.333], [8.213, 5.965, 23.699], [9.579, 2.475, 22.227], [7.958, 1.46, 13.428], [5.767, 2.474, 23.753], [2.959, 9.482, 23.703], [4.74, 5.591, 15.986], [1.669, 2.261, 19.276], [7.959, 4.307, 19.545], [0.223, 5.908, 18.398], [5.455, 2.467, 18.553], [3.5, 8.856, 13.771], [4.482, 7.661, 18.194], [5.344, 9.519, 18.151], [2.914, 4.228, 21.74], [2.964, 5.98, 23.694], [2.962, 2.483, 23.702], [9.581, 5.974, 22.227], [6.488, 7.292, 14.188], [6.811, 2.568, 20.065], [4.196, 9.483, 20.062], [9.577, 9.477, 22.23], [6.913, 0.72, 23.33], [5.628, 9.354, 16.208], [5.77, 5.974, 23.75], [4.331, 5.977, 22.221], [9.386, 5.944, 20.115], [0.193, 4.225, 21.942], [4.117, 5.894, 20.034], [10.094, 2.922, 15.331], [1.669, 4.228, 23.328], [4.327, 9.478, 22.228], [5.766, 9.473, 23.756], [2.914, 0.734, 21.746], [5.446, 5.776, 18.17], [4.511, 0.199, 14.902], [7.138, 3.962, 14.163], [9.657, 6.087, 14.0], [2.865, 1.564, 14.665], [8.196, 9.885, 14.779], [9.867, 8.23, 15.833], [0.115, 2.659, 17.596], [10.425, 0.444, 16.964], [5.88, 1.818, 15.076], [9.882, 7.783, 18.368], [5.185, 8.035, 12.638], [7.332, 6.481, 16.654], [1.872, 7.204, 17.733], [2.56, 5.474, 16.115], [0.658, 2.536, 10.825], [0.814, 2.263, 13.082], [2.028, 4.094, 14.394], [10.123, 0.761, 14.652], [7.47, 8.419, 16.032]]}, "structure_after_r2SCAN": {"cell_angstrom": [10.5, 10.5, 29.0], "elements": "O O Si O O Si O O O O Si Si O Si O O Si Si Si O Si O O O Si Si O O O O Si Si O O O O Si O O O O O Si O Si Si O Si O O O O Si O O O O O O O O Si O Si Si Si O O Si O O O O O Hf O O O O O O Hf Hf Hf Hf O Hf Hf O O O O O O O Hf O Hf O O O O O O Hf O Hf Hf O O Hf O Hf O O O O O Hf Hf Hf O O Hf O O O Hf O O O Hf Hf O O Hf O O O O Hf Hf O O Sc Y O O O O O Y O O O Y O O Y Y O O Y Sc", "tags": "10011100110111100111001010010100011010000001010000110001011001111111010121122121211112211111222221211221122211222122111111112222111221221211222211111111111111111111", "positions_angstrom": [[9.974, 5.82, 10.309], [4.109, 6.675, 7.37], [1.584, 4.051, 7.893], [6.307, 10.12, 12.774], [7.42, 5.288, 11.034], [1.102, 5.669, 10.57], [2.352, 7.379, 5.617], [8.678, 5.124, 7.51], [2.961, 9.527, 9.858], [8.846, 3.556, 9.607], [1.629, 8.667, 6.337], [10.748, 6.859, 14.378], [1.795, 7.26, 13.832], [1.637, 8.57, 9.57], [5.59, 2.187, 12.729], [1.655, 8.47, 7.964], [7.398, 9.168, 8.426], [2.265, 8.867, 13.761], [7.855, 10.392, 13.039], [2.316, 4.162, 16.931], [3.836, 0.393, 6.195], [2.869, 3.189, 7.425], [1.232, 9.731, 12.934], [0.127, 3.354, 7.729], [2.483, 2.467, 13.238], [7.943, 5.652, 6.146], [7.91, 9.407, 5.326], [0.174, 9.044, 10.086], [6.96, 10.434, 7.506], [1.849, 7.072, 10.214], [5.672, 6.67, 7.79], [6.789, 10.482, 5.885], [5.194, 10.15, 5.645], [4.606, 1.064, 10.363], [2.248, 9.427, 15.332], [5.534, 3.272, 6.551], [9.404, 9.98, 10.487], [0.074, 8.82, 5.849], [6.182, 8.06, 8.485], [6.534, 6.389, 6.458], [7.602, 4.289, 5.274], [2.514, 9.981, 5.943], [3.943, 3.288, 6.196], [2.085, 1.467, 9.481], [9.007, 8.393, 6.052], [6.879, 2.392, 13.772], [3.984, 0.674, 7.8], [2.973, 6.073, 6.364], [8.116, 2.613, 7.177], [3.692, 1.853, 5.441], [9.494, 3.766, 11.965], [1.588, 4.445, 9.498], [9.042, 3.619, 8.025], [3.614, 4.779, 5.542], [7.008, 1.477, 5.241], [5.073, 6.292, 11.188], [8.846, 6.849, 5.499], [1.321, 4.976, 11.979], [0.711, 5.56, 15.302], [8.65, 8.45, 7.65], [5.913, 5.393, 8.758], [3.379, 0.572, 9.34], [9.7, 0.965, 10.09], [8.903, 4.694, 10.807], [4.754, 2.383, 11.329], [5.888, 5.177, 10.382], [9.046, 9.838, 12.076], [5.398, 3.626, 10.509], [7.038, 2.917, 6.011], [7.919, 9.476, 9.901], [1.665, 5.462, 7.115], [3.248, 2.745, 11.829], [1.299, 5.629, 22.807], [4.906, 3.791, 17.124], [3.574, 3.854, 18.61], [8.939, 7.37, 20.798], [6.219, 0.375, 20.993], [7.326, 0.271, 17.522], [8.984, 2.119, 22.752], [2.342, 5.594, 19.036], [1.294, 2.129, 22.812], [3.59, 0.41, 18.715], [3.616, 7.233, 18.624], [10.646, 4.127, 13.625], [1.054, 8.914, 16.881], [1.292, 9.132, 22.813], [7.692, 3.87, 22.38], [8.908, 7.308, 18.74], [9.828, 9.201, 19.173], [2.382, 9.266, 18.36], [4.705, 0.356, 17.001], [10.118, 4.064, 17.288], [8.94, 3.868, 20.794], [8.984, 9.116, 22.758], [6.219, 3.875, 20.99], [2.441, 7.38, 22.384], [0.969, 0.377, 20.996], [8.991, 0.506, 18.665], [3.689, 7.386, 20.797], [4.94, 2.077, 19.107], [7.809, 8.261, 17.38], [8.939, 0.367, 20.8], [6.219, 7.378, 20.992], [10.191, 2.061, 18.993], [6.902, 5.711, 13.964], [0.967, 7.38, 20.997], [5.104, 2.126, 21.279], [7.69, 7.371, 22.382], [7.414, 3.738, 17.018], [7.613, 5.73, 18.631], [2.439, 0.38, 22.387], [8.989, 5.614, 22.753], [10.355, 2.124, 21.281], [8.091, 1.506, 13.095], [6.543, 2.123, 22.807], [3.735, 9.131, 22.757], [5.168, 5.501, 14.767], [2.472, 1.997, 18.427], [8.669, 3.934, 18.642], [0.923, 5.585, 17.589], [6.277, 2.136, 17.358], [3.834, 8.893, 13.309], [5.085, 7.283, 17.274], [6.014, 9.155, 17.373], [3.69, 3.878, 20.794], [3.74, 5.63, 22.748], [3.737, 2.133, 22.755], [10.357, 5.624, 21.28], [7.054, 7.571, 13.282], [7.666, 2.175, 18.94], [4.887, 9.137, 19.156], [10.353, 9.127, 21.284], [7.688, 0.37, 22.384], [6.084, 9.045, 15.433], [6.546, 5.624, 22.804], [5.107, 5.627, 21.275], [10.097, 5.615, 19.229], [0.969, 3.875, 20.996], [4.845, 5.556, 19.119], [10.398, 2.578, 14.945], [2.444, 3.878, 22.382], [5.102, 9.127, 21.282], [6.542, 9.123, 22.81], [3.69, 0.384, 20.8], [6.208, 5.457, 17.153], [4.77, 0.122, 14.643], [7.503, 3.852, 13.789], [9.67, 6.066, 13.473], [3.035, 1.352, 14.214], [8.457, 10.01, 14.486], [10.206, 8.19, 15.105], [0.848, 2.37, 16.958], [10.482, 0.189, 16.792], [6.301, 1.814, 15.197], [10.407, 7.339, 17.446], [5.453, 8.245, 12.013], [7.616, 6.228, 15.668], [2.394, 7.03, 16.888], [3.1, 5.509, 15.23], [0.588, 2.453, 10.576], [0.951, 2.128, 12.716], [2.25, 3.855, 14.05], [10.488, 0.476, 14.196], [7.968, 8.216, 15.248]]}, "run_times": ["melt and quench of 2 cells with the learned potential PET-MAD, 64 runs (164 atoms): 2,374 to 6,176 s each on 4 vCPUs (AMD EPYC, Intel Xeon).", "r²SCAN relaxation, 128 runs (164 atoms): 116 to 1,543 s each on 16 vCPUs (AMD EPYC, Intel Xeon).", "HSE06 single point, 4 runs (164 atoms): 417 to 856 s each on 16 vCPUs (AMD EPYC, Intel Xeon)."]}